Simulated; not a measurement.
{"formula": "BaRe2O8·H2O", "space_group": "P-1", "property": "Bader charges", "method": {"name": "r²SCAN, with Bader's analysis of the density", "program": "our DFT code", "known_error": "In our tests on over 100 crystals, our DFT code's and VASP's mean charges of an element differed by 0.01 e in the median, and by about 0.3 e at most, in perchlorates, where our DFT code's match a calculation with all the electrons."}, "notes": ["Sites are numbered by element in the order of the structure's list, and are given only where an element's atoms differ by 0.05 e or more.", "A Bader charge is not an oxidation state: in a salt it's usually smaller, and in an alloy it also counts how the atoms share the space.", "Our own script averages the atoms' charges, and gives any maximum of the density on a bond between two like atoms of a non-metal or metalloid to those atoms.", "The values leave out spin–orbit coupling.", "The remaining notes are on the crystal's structure and ground state.", "The gap in r²SCAN is typically 20 to 30% too narrow, by our tests."], "values": {"mean_charges_e": {"Ba": 1.74, "Re": 2.95, "O": -0.99, "H": 0.62}, "charges_of_unlike_sites_e": {"O1": -1.26, "O2": -0.95, "O3": -0.94, "O4": -0.95, "O5": -0.97, "O6": -0.99, "O7": -0.98, "O8": -0.94, "O9": -0.92, "O10": -0.96, "O11": -0.97, "O12": -0.96, "O13": -0.96, "O14": -0.96, "O15": -0.95, "O16": -0.96, "O17": -0.94, "O18": -1.23}, "mean_basin_volumes_Å3": {"Ba": 24.1, "Re": 11.5, "O": 17.5, "H": 2.1}}, "structure": {"cell": {"a": 7.324, "b": 7.461, "c": 15.476, "alpha": 90.22, "beta": 95.51, "gamma": 91.1}, "sites": [["Ba", "2i", 0.2234, 0.3026, 0.3633], ["Ba", "2i", 0.2273, 0.6716, 0.8625], ["Re", "2i", 0.2322, 0.7925, 0.4945], ["Re", "2i", 0.2372, 0.1924, 0.9863], ["Re", "2i", 0.273, 0.6329, 0.1457], ["Re", "2i", 0.3179, 0.3465, 0.6499], ["O", "2i", 0.0116, 0.915, 0.7549], ["O", "2i", 0.0795, 0.861, 0.5659], ["O", "2i", 0.0802, 0.162, 0.0617], ["O", "2i", 0.1255, 0.6296, 0.4269], ["O", "2i", 0.1413, 0.3212, 0.9014], ["O", "2i", 0.1518, 0.4743, 0.201], ["O", "2i", 0.1973, 0.5161, 0.6948], ["O", "2i", 0.2059, 0.6144, 0.0364], ["O", "2i", 0.248, 0.3231, 0.5413], ["O", "2i", 0.2392, 0.8498, 0.1803], ["O", "2i", 0.2796, 0.1427, 0.6994], ["O", "2i", 0.2986, -0.0107, 0.9453], ["O", "2i", 0.3013, 0.9706, 0.4335], ["O", "2i", 0.42, 0.7036, 0.5547], ["O", "2i", 0.4309, 0.2966, 0.0373], ["O", "2i", 0.4492, 0.6058, 0.3396], ["O", "2i", 0.4954, 0.4085, 0.8389], ["O", "2i", 0.4842, 0.1434, 0.2437], ["H", "2i", 0.0589, 0.0067, 0.2108], ["H", "2i", 0.0909, 0.9967, 0.7255], ["H", "2i", 0.4043, 0.0629, 0.207], ["H", "2i", 0.4375, 0.9409, 0.723]], "relaxed_in": "r²SCAN", "starting_structure": "a measured one from the Crystallography Open Database"}, "ground_state": {"method": "r²SCAN", "program": "our DFT code", "energy_above_hull_meV_per_atom": 0, "magnetic_order": "none"}, "run_times": {"this_property": ["Our DFT code, r²SCAN single point with Bader charges (56 atoms, 50 k-points): 49 s on 16 vCPUs (AMD EPYC)."]}}